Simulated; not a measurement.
{"formula": "TiRu3Ga2", "space_group": "P4/mmm", "property": "electric field gradients and quadrupole couplings", "method": {"name": "r²SCAN", "program": "dft", "known_error": "In our tests on 74 crystals, 83 quadrupole couplings of various elements lay typically 10% from the measured ones, and within 25% four times in five, though small ones can be far off."}, "notes": ["The gradients are for atoms at rest. Vzz is the tensor's principal value of largest size. A coupling is the size of eQVzz/h, for the isotope's tabulated quadrupole moment Q (Stone, IAEA, INDC(NDS)-0833, 2021). A site's number counts its element's sites in the structure's order."], "caution": "Some of these results are doubtful; see the notes after them.", "structure": {"cell": {"a": 3.043, "c": 8.937}, "sites": [["Ti", "1a", 0, 0, 0], ["Ru", "1d", 0.5, 0.5, 0.5], ["Ru", "2h", 0.5, 0.5, 0.169], ["Ga", "2g", 0, 0, 0.3351]], "relaxed_in": "r²SCAN", "starting_structure": "a calculated one from the Alexandria database"}, "values": {"sites": {"Ti": {"Vzz_1e21_V_per_m2": 0.69, "asymmetry": 0.0, "isotope": "49Ti", "quadrupole_coupling_size_MHz": 4.14, "highest_NQR_line_MHz": 0.886}, "Ru1": {"Vzz_1e21_V_per_m2": -1.49, "asymmetry": 0.0, "isotope": "101Ru", "quadrupole_coupling_size_MHz": 16.6, "highest_NQR_line_MHz": 4.99}, "Ru2": {"Vzz_1e21_V_per_m2": -1.65, "asymmetry": 0.0, "isotope": "101Ru", "quadrupole_coupling_size_MHz": 18.4, "highest_NQR_line_MHz": 5.51}, "Ga": {"Vzz_1e21_V_per_m2": -1.29, "asymmetry": 0.0, "Vzz_axis": "along c", "isotope": "69Ga", "quadrupole_coupling_size_MHz": 5.35, "highest_NQR_line_MHz": 2.68}}}, "ground_state": {"method": "r²SCAN", "program": "dft", "energy_above_hull_meV_per_atom": 34, "magnetic_order": "none"}, "notes_on_the_results": {"notes": ["By Löwdin's projections, Ga's p orbital along the axis of Vzz holds 0.79 electrons, and the two across it 0.73 each on average. These counts move charge from anions to cations, so they compare only between sites with like neighbours, and to about 0.03 electron. In our tests an imbalance of under 0.2 electron followed the gradient poorly.", "At Ti, Ru1 and Ru2, a coarser mesh of k-points may change the gradient by up to a quarter, or by 0.04 × 10²¹ V/m² where it is small."]}, "run_times": {"this_property": ["r²SCAN single point with electric field gradients (6 atoms, 4,704 k-points): 11 s on 16 vCPUs (AMD EPYC).", "r²SCAN single point with electric field gradients (6 atoms, 2,250 k-points): 20 s on 4 vCPUs (AMD EPYC).", "r²SCAN single point (6 atoms, 1,024 k-points): 11 s on 4 vCPUs (AMD EPYC).", "Together these used 5.0 vCPU-minutes."]}}